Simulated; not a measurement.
{"title": "On HfF₄(100) with one added HfF₄ unit, one Hf atom takes 1 H in exchange for the surface's halide", "sort": "ligand exchange", "process": "A model of a step in thermal atomic layer etching. Materials and reagents are varied systematically, so this pair needn't be a known or workable etch.", "surface": "HfF₄(100) with one added HfF₄ unit. The reacting atom is the added Hf. As prepared it has 6 F as neighbours, of which 2 F are terminal. But the starting surface here is a rebuilt form that a search found, 0.09 eV below the prepared one in r²SCAN+rVV10, in which the Hf atom has 6 F as neighbours.", "notation": "Each energy is that of its equation's right side less the left, so it's negative where energy is released. What isn't in square brackets is a gas.", "series": [{"series": "On fluorides and fluorinated surfaces, a metal atom takes 1 H in exchange for the surface's halide", "what_changes": "the surface", "here": "HfF₄(100) with one added HfF₄ unit"}, {"series": "On surfaces of HfF₄, a metal atom takes 1 H in exchange for the surface's halide", "what_changes": "the face or the site", "here": "HfF₄(100) with one added HfF₄ unit"}, {"series": "On HfF₄(100) with one added HfF₄ unit, one Hf atom takes 1 of an anionic ligand in exchange for the surface's halide", "what_changes": "the ligand", "here": "H"}, {"series": "On HfF₄(100) with one added HfF₄ unit, one Hf atom takes one H after another", "what_changes": "their number", "here": 1}], "method": {"slab": "The slab was cut from the crystal, at r²SCAN+rVV10's lattice, as a stoichiometric and nonpolar one whose ending the learned potential PET-MAD chose. Both its sides were relaxed in r²SCAN+rVV10 before its lowest atoms were held. One formula unit was then put on top, in the lowest place that the potential found, as a model of a rough surface. A search with that potential then led to a lower form of its top, which DFT confirmed and relaxed. For this record DFT relaxed all but the 54 held atoms of the slab's 165 (Hf₃₃F₁₃₂), in a periodic cell of 12.51 by 12.51 Å at 104° (1.52 nm²) that is 35 Å high.", "dft": "Plane-wave PAW DFT in our DFT code, with a cutoff of 570 eV (around which the plane waves fade out), the Γ point alone, Gaussian smearing of 0.02 eV and a dipole correction. Each gas is one molecule in a box, at the same cutoff. Structures were converged on r²SCAN+rVV10's own forces, to 0.03 eV/Å unless a doubt says otherwise, by our optimiser, in which a learned potential only chooses the next point. Each energy is then a single point with a search for lower electronic states, magnetic ones included. The values in HSE06-D3(BJ), rev-vdW-DF2, RPBE and ωB97M-V are such single points on r²SCAN+rVV10's structures, and not those methods' own minima or saddles. RPBE has no dispersion term, so can put a state that dispersion binds, as it does a large adsorbed molecule, far too high.", "search": "Each changed surface was searched with the potential PET-MAD-S 1.6, learned from r²SCAN without spin, with D3(BJ) added, in 192 to 480 relaxations from random starts, short hot dynamics, ligands placed anew and hops of anions. Only forms in which every ligand is whole and bonded to the reacting atom, and no other metal atom has moved by over 1.6 Å, were counted. Those counts include a deeper search, from new starts and with more moves of anions, for the surface without its Hf atom and 4 F. The vacancy was also searched without the limit on moves, which gained 0.1 eV at most. More starts were then made from these states' forms and their relatives' (with other ligands, or more or fewer, on this slab or a like one), and most were first relaxed and ranked with a second learned potential. Such a start led DFT to the given form of [the starting surface]. This record's counts and times leave out that ranking, and the starts that weren't kept. Molecules' shapes and spins were searched with the learned potential OrbMol-v2. DFT relaxed the lowest one or few of each, and its own lowest is given. A lower form may exist.", "crystal": "The bulk crystal is HfF₄ in the space group C2/c, relaxed in r²SCAN+rVV10, with a 3×3×4 mesh of k-points."}, "known_errors": ["This sort missed our check against the temperatures at which chlorosilanes and TiCl₄ begin to etch fluoride powders, which tests only an order. Over 17 cases, the energy of an atom's whole removal from one flat face in r²SCAN+rVV10 put 28 of 38 like pairs (74%) in the measured order, where the mark was 75% and chance gives 50%. Those cases rest on seven slabs, and no other ligand or sort of surface was tested.", "A search with twice the effort and another seed led DFT to a form of one of the changed surfaces over 0.1 eV lower in 11 of 46 repeated cases (by up to 1.33 eV). Those repeats were made without any deeper search. On halides, slabs with 1.5 to 2.1 times the atoms changed 12 cases' energies by 0.076 eV on average (2.1% of their mean size), and by at most 0.22. VASP, on the same structures and where it found the same total moments, changed 26 cases' energies by 0.035 eV on average (1.3% of their mean size), and by at most 0.18. A finer k-mesh changed 24 cases' energies by 0.007 eV on average (0.2% of their mean size), and by at most 0.08.", "With two or more ligands on the atom, one search alone can miss a far lower form. ", "Molecules and crystals passed our check of the changes between like cases, against measured or tabulated enthalpies, which include the vibrations that these energies lack. r²SCAN+rVV10's mean errors, with their shares of the enthalpies' mean size, were 0.17 eV (5%) for 19 sublimations of halides, 0.10 eV (9%) for 13 gaseous dimers and adducts, 0.31 eV (33%) for 9 gas reactions that each exchange two to four F for Cl (half of it from InF₃ alone) and 0.33 eV (35%) for 4 reactions that form gaseous acetylacetonates. In the first two groups its values mostly lie above the enthalpies. On r²SCAN+rVV10's structures the four shares were 4, 8, 50 and 52% in HSE06-D3(BJ); 11, 10, 39 and 46% in rev-vdW-DF2; 43, 42, 41 and 53% in RPBE; 4, 5, 35 and 24% in ωB97M-V.", "Energies are electronic ones, extrapolated to no smearing, with no zero-point, thermal or entropy terms and no spin–orbit coupling. They hold for this slab and coverage, and the slab's size wasn't varied for this case.", "These are differences between minima. No barrier was calculated, nor any decomposition of the ligands, and each gas is the one written molecule, though some would condense or form larger ones."], "values": [{"quantity": "energy to take up the last ligand from its acid", "definition": "[the starting surface] + H₂ → [the surface with 1 H on its Hf atom and 1 F fewer] + HF", "eV": {"r²SCAN+rVV10": 2.1, "HSE06-D3(BJ)": 1.79, "rev-vdW-DF2": 1.94, "RPBE": 1.68, "ωB97M-V": 2.06}, "agreement": "The 4 methods with dispersion agree on the sign, and span 0.31 eV, or 15% of r²SCAN+rVV10's value. RPBE, without dispersion, has the same sign as r²SCAN+rVV10."}, {"quantity": "energy for the atom to leave with its ligands", "definition": "[the surface with 1 H on its Hf atom and 1 F fewer] → [the surface without its Hf atom and 4 F] + HfHF₃", "eV": {"r²SCAN+rVV10": 2.27, "HSE06-D3(BJ)": 1.77, "rev-vdW-DF2": 1.41, "RPBE": -0.48, "ωB97M-V": 2.21}, "agreement": "The 4 methods with dispersion agree on the sign, and span 0.86 eV, or 38% of r²SCAN+rVV10's value. RPBE, without dispersion, has the opposite sign to r²SCAN+rVV10."}, {"quantity": "energy for the atom to leave as its plain halide", "definition": "[the starting surface] → [the surface without its Hf atom and 4 F] + HfF₄", "eV": {"r²SCAN+rVV10": 2.21, "HSE06-D3(BJ)": 1.61, "rev-vdW-DF2": 1.27, "RPBE": -0.78, "ωB97M-V": 2.27}, "agreement": "The 4 methods with dispersion agree on the sign, and span 1.00 eV, or 45% of r²SCAN+rVV10's value. RPBE, without dispersion, has the opposite sign to r²SCAN+rVV10."}, {"quantity": "energy of the whole removal from this site", "definition": "[the starting surface] + H₂ → [the surface without its Hf atom and 4 F] + HfHF₃ + HF", "eV": {"r²SCAN+rVV10": 4.37, "HSE06-D3(BJ)": 3.56, "rev-vdW-DF2": 3.35, "RPBE": 1.2, "ωB97M-V": 4.27}, "agreement": "The 4 methods with dispersion agree on the sign, and span 1.02 eV, or 23% of r²SCAN+rVV10's value. RPBE, without dispersion, has the same sign as r²SCAN+rVV10."}, {"quantity": "energy of the whole removal from the bulk crystal", "definition": "[one Hf atom's share of the bulk crystal] + H₂ → HfHF₃ + HF", "eV": {"r²SCAN+rVV10": 4.88, "HSE06-D3(BJ)": 4.34, "rev-vdW-DF2": 4.06, "RPBE": 2.47, "ωB97M-V": 4.77}, "agreement": "The 4 methods with dispersion agree on the sign, and span 0.82 eV, or 17% of r²SCAN+rVV10's value. RPBE, without dispersion, has the same sign as r²SCAN+rVV10."}, {"quantity": "energy to take up the last ligand from another reagent", "definition": "[the starting surface] + SiH₄ → [the surface with 1 H on its Hf atom and 1 F fewer] + SiH₃F", "eV": {"r²SCAN+rVV10": 0.95, "HSE06-D3(BJ)": 0.79, "rev-vdW-DF2": 0.84, "RPBE": 0.71, "ωB97M-V": 0.95}, "agreement": "The 4 methods with dispersion agree on the sign, and span 0.16 eV, or 17% of r²SCAN+rVV10's value. RPBE, without dispersion, has the same sign as r²SCAN+rVV10."}, {"quantity": "energy of the whole removal from this site by that reagent", "definition": "[the starting surface] + SiH₄ → [the surface without its Hf atom and 4 F] + HfHF₃ + SiH₃F", "eV": {"r²SCAN+rVV10": 3.21, "HSE06-D3(BJ)": 2.56, "rev-vdW-DF2": 2.25, "RPBE": 0.23, "ωB97M-V": 3.16}, "agreement": "The 4 methods with dispersion agree on the sign, and span 0.96 eV, or 30% of r²SCAN+rVV10's value. RPBE, without dispersion, has the same sign as r²SCAN+rVV10."}], "notes": ["HSE06-D3(BJ), rev-vdW-DF2 and above all RPBE put the prepared surface below the rebuilt one, which shifts their values wherever only one side is rebuilt.", "In the search for the surface with 1 H on its Hf atom and 1 F fewer, the learned potential met a form 2.01 eV below its own lowest, in which a ligand broke up or bonded to another atom than a metal's, and which DFT didn't calculate. That potential is unreliable where electrons pass to such a metal: it put a hydride on ZrF₄ 2.2 eV lower with its H moved to an F, which in r²SCAN+rVV10 is 2.7 eV higher.", "With 1 H, 1 H lies under the surface, and no way there was calculated. So that state's energy isn't that of binding on top."], "states": {"about": "All of these are r²SCAN+rVV10's, unless a key names another method. An atom's number is its place in the cell, and a bonded neighbour is any atom within about 1.3 times the sum of the covalent radii. A slab's gap and edges are those of the whole thin slab at its k-points, surface states and underside included, so they aren't the material's own. Where a molecule has no bound empty level, its LUMO is a state of its box. The dipole is the whole cell's, and is positive where its positive end is on top. Numbers differ from state to state. Positions are those of the reacting atom, its ligands and their bonded neighbours, or of the atoms around a vacancy, with the vacuum along +z.", "each": [{"state": "the starting surface", "formula": "Hf₃₃F₁₃₂", "other_starts_relaxed_by_dft_lie_higher_by_eV": [0.09], "bonded_neighbours_Å": {"Hf161": "F165 1.88, F150 1.98, F163 2.03, F162 2.05, F144 2.06, F164 2.07"}, "bonds_that_tie_it_to_the_surface_Å": {"Hf161": [1.98, 2.03, 2.05, 2.06, 2.07]}, "bader_charges_e": {"Hf161": 2.91}, "gap_eV": {"r²SCAN+rVV10": 5.83, "HSE06-D3(BJ)": 7.43}, "band_edges_from_the_vacuum_eV": {"r²SCAN+rVV10": {"highest_filled": -10.15, "lowest_empty": -4.32}, "HSE06-D3(BJ)": {"highest_filled": -11.32, "lowest_empty": -3.89}}, "dipole_e_Å": 0.37, "positions_Å": "F144 2.66 -0.51 17.29; F150 2.11 -2.61 18.68; Hf161 2.89 -0.89 19.29; F162 3.44 1.08 19.09; F163 0.98 -0.21 19.30; F164 4.79 -1.47 18.71; F165 3.14 -1.11 21.14"}, {"state": "the surface with 1 H on its Hf atom and 1 F fewer", "formula": "Hf₃₃HF₁₃₁", "other_starts_relaxed_by_dft_lie_higher_by_eV": [0.18, 0.28, 0.34], "bonded_neighbours_Å": {"Hf161": "F164 1.88, F150 1.97, F162 2.02, F144 2.03, F163 2.05, H165 2.02"}, "bonds_that_tie_it_to_the_surface_Å": {"Hf161": [1.97, 2.02, 2.03, 2.05]}, "ligands'_bonds_to_metal_atoms_Å": ["H: H165–Hf27 2.00, H165–Hf161 2.02"], "rise_from_its_starting_place_Å": -0.12, "bader_charges_e": {"Hf161": 2.84, "H165": -0.57}, "gap_eV": {"r²SCAN+rVV10": 4.63, "HSE06-D3(BJ)": 5.8}, "band_edges_from_the_vacuum_eV": {"r²SCAN+rVV10": {"highest_filled": -8.93, "lowest_empty": -4.3}, "HSE06-D3(BJ)": {"highest_filled": -9.7, "lowest_empty": -3.89}}, "dipole_e_Å": 0.39, "positions_Å": "Hf27 2.47 -0.40 15.21; F144 3.48 1.02 18.93; F150 2.08 -2.60 18.59; Hf161 2.90 -0.90 19.17; F162 1.01 -0.19 19.22; F163 4.80 -1.48 18.67; F164 3.11 -1.08 21.03; H165 2.62 -0.55 17.20"}, {"state": "H₂", "formula": "H₂", "bonded_neighbours_Å": {"H1": "H2 0.74"}, "bader_charges_e": {"H1": 0.0, "H2": 0.0}}, {"state": "HF", "formula": "HF", "bonded_neighbours_Å": {"H1": "F2 0.92"}, "bader_charges_e": {"H1": 0.72, "F2": -0.72}}, {"state": "the surface without its Hf atom and 4 F", "formula": "Hf₃₂F₁₂₈", "other_starts_relaxed_by_dft_lie_higher_by_eV": [0.29], "bonded_neighbours_Å": {"F144": "Hf24 1.88", "F149": "Hf32 1.87", "F160": "Hf29 1.87", "Hf24": "F144 1.88, F145 1.91, F123 2.11, F118 2.12, F132 2.16, F117 2.19, F133 2.23", "Hf25": "F143 1.87, F133 2.01, F119 2.02, F110 2.02, F124 2.04, F116 2.11", "Hf32": "F149 1.87, F111 2.06, F138 2.06, F135 2.07, F115 2.09, F140 2.13, F137 2.18", "Hf27": "8 F at 2.06 to 2.13"}, "gap_eV": {"r²SCAN+rVV10": 6.04, "HSE06-D3(BJ)": 7.61}, "dipole_e_Å": 0.0, "positions_Å": "Hf24 2.93 2.69 17.87; Hf25 -0.49 0.46 17.83; Hf27 2.47 -0.37 15.09; Hf32 2.19 -4.04 16.97; F144 3.65 1.93 19.43; F149 2.15 -3.84 18.83; F160 5.85 -2.02 18.85"}, {"state": "HfHF₃", "formula": "HfHF₃", "bonded_neighbours_Å": {"Hf1": "H2 1.82, F5 1.88, F3 1.88, F4 1.88"}, "bader_charges_e": {"Hf1": 2.61, "H2": -0.53, "F3": -0.69, "F4": -0.69, "F5": -0.69}, "homo_lumo_gap_eV": {"r²SCAN+rVV10": 6.26, "HSE06-D3(BJ)": 7.25}, "positions_Å": "Hf1 8.22 8.26 8.28; H2 6.71 7.92 9.25; F3 9.05 6.61 7.97; F4 7.66 9.08 6.68; F5 9.29 9.41 9.32"}, {"state": "HfF₄", "formula": "HfF₄", "bonded_neighbours_Å": {"Hf1": "F5 1.89, F2 1.89, F4 1.89, F3 1.89"}, "bader_charges_e": {"Hf1": 2.78, "F5": -0.69}}, {"state": "SiH₄", "formula": "SiH₄", "bonded_neighbours_Å": {"Si1": "H2 1.48, H4 1.48, H3 1.48, H5 1.48"}, "bader_charges_e": {"Si1": 2.77, "H5": -0.69}}, {"state": "SiH₃F", "formula": "SiH₃F", "bonded_neighbours_Å": {"Si1": "H3 1.48, H2 1.48, H4 1.48, F5 1.60"}, "bader_charges_e": {"Si1": 2.96, "H4": -0.7, "F5": -0.87}}]}, "run_times": ["r²SCAN+rVV10 relaxation in our DFT code, with the learned potential PET-MAD choosing the steps, 10 runs (160 to 165 atoms): 95 to 200 s each on 16 vCPUs (AMD EPYC, AMD EPYC 9755, Intel Xeon).", "r²SCAN+rVV10 single point in our DFT code, with a search for lower electronic states, 10 runs (160 to 165 atoms): 199 to 413 s each on 16 vCPUs (AMD EPYC, AMD EPYC 9755, Intel Xeon).", "search for low forms with the learned potential PET-MAD and D3(BJ), 5 runs (160 to 165 atoms): 3,116 to 6,063 s each on 16 vCPUs (AMD EPYC, Intel Xeon).", "search for low forms with the learned potential PET-MAD and D3(BJ) (165 atoms): 3,298 s on 32 vCPUs (AMD EPYC).", "rev-vdW-DF2 single point in our DFT code, with a search for lower electronic states, 4 runs (160 to 165 atoms): 99 to 202 s each on 16 vCPUs (AMD EPYC, AMD EPYC 9755, Intel Xeon).", "RPBE single point in our DFT code, with a search for lower electronic states, 4 runs (160 to 165 atoms): 76 to 244 s each on 16 vCPUs (AMD EPYC, AMD EPYC 9755).", "HSE06-D3(BJ) single point in our DFT code, with a search for lower electronic states, 2 runs (165 atoms): 26 to 32 s each on one H100.", "ωB97M-V single point in our DFT code, with a search for lower electronic states, 2 runs (165 atoms): 86 to 92 s each on one H100.", "search for a molecule's low forms with the learned potential OrbMol-v2, 6 runs (2 to 5 atoms): 13 to 21 s each on 8 vCPUs (AMD EPYC, Intel Xeon).", "r²SCAN+rVV10 relaxation of a molecule in our DFT code, with the learned potential OrbMol-v2 choosing the steps, 6 runs (2 to 5 atoms): 10 to 37 s each on 16 vCPUs (AMD EPYC).", "r²SCAN+rVV10 single point of a molecule in our DFT code, with a search for lower electronic states, 6 runs (2 to 5 atoms): 32 to 98 s each on 8 vCPUs (AMD EPYC).", "rev-vdW-DF2 single point of a molecule in our DFT code, with a search for lower electronic states, 6 runs (2 to 5 atoms): 16 to 39 s each on 8 vCPUs (AMD EPYC).", "RPBE single point of a molecule in our DFT code, with a search for lower electronic states, 6 runs (2 to 5 atoms): 8 to 19 s each on 8 vCPUs (AMD EPYC).", "HSE06-D3(BJ) single point of a molecule in our DFT code, with a search for lower electronic states, 5 runs (2 to 5 atoms): 19 to 42 s each on 8 vCPUs (AMD EPYC).", "ωB97M-V single point of a molecule in our DFT code, with a search for lower electronic states, 4 runs (2 to 5 atoms): 66 to 215 s each on 8 vCPUs (AMD EPYC).", "HSE06-D3(BJ) single point in our DFT code, with a search for lower electronic states, 2 runs (160 atoms): 26 to 27 s each on one H200.", "ωB97M-V single point in our DFT code, with a search for lower electronic states, 2 runs (160 atoms): 71 to 72 s each on one H200.", "a run of our DFT code that needed more memory (5 atoms): 107 s on 8 vCPUs (AMD EPYC).", "ωB97M-V single point of a molecule in our DFT code, with a search for lower electronic states (5 atoms): 19 s on one H200.", "HSE06-D3(BJ) single point of a molecule in our DFT code, with a search for lower electronic states (5 atoms): 11 s on one H200.", "ωB97M-V single point of a molecule in our DFT code, with a search for lower electronic states (5 atoms): 17 s on one H100.", "r²SCAN+rVV10 single point of the bulk crystal in our DFT code, with a search for lower electronic states (30 atoms): 32 s on 16 vCPUs (AMD EPYC).", "rev-vdW-DF2 single point of the bulk crystal in our DFT code, with a search for lower electronic states (30 atoms): 13 s on 16 vCPUs (AMD EPYC).", "RPBE single point of the bulk crystal in our DFT code, with a search for lower electronic states (30 atoms): 12 s on 16 vCPUs (AMD EPYC).", "HSE06-D3(BJ) single point of the bulk crystal in our DFT code, with a search for lower electronic states (30 atoms): 26 s on one H200.", "ωB97M-V single point of the bulk crystal in our DFT code, with a search for lower electronic states (30 atoms): 43 s on one H200."]}